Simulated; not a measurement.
{"formula": "Cr2GeC", "space_group": "P6_3/mmc", "property": "relaxed structure and ground state", "method": {"name": "r²SCAN+D4", "program": "dft", "in_general": "The crystal is relaxed with density functional theory in a plane-wave PAW code, using r²SCAN+D4, with spin. That is r²SCAN, a meta-GGA functional, with the D4 correction for dispersion forces. DFT starts from a learned potential's guess (PET-MAD or PET-OMat) where that lies near the starting structure, and from the starting structure too where the guess goes far. A few collinear magnetic orders are tried wherever a moment survives, and the relaxation keeps the starting symmetry unless such an order lowers it. All this is at 0 K, for perfectly ordered crystals, without zero-point energy, spin–orbit coupling or a Hubbard U. D4 adds an attraction between pairs of atoms, whose strength goes by their elements, their numbers of neighbours and their estimated charges, and a term for triples. For many elements the pairs' strength can change abruptly with the number of neighbours, which put steps of up to 40 meV per atom in the energies of their measured crystals as we scaled the cells. Such steps turned up with Be, Na, Mg, K, Ca, Cr, Mn, Fe, Co, Ni, Rb, Sr, Tc, Ru, Pd, In, Sn, Cs, Ba, Eu, Re, Os, Tl and Pb, though seldom with some of them. Smaller ones, of up to about 7 meV per atom, also turned up with some of the other elements, most often Mo and W.", "caveats": ["In our tests, without D4, r²SCAN made most magnetic metals' net moments too large, a few by over half. A weak moment can be several times too large, and even a large one may not be real.", "r²SCAN puts the magnetic metals Cr, Fe and Co too low in energy beside many of their compounds, so one that has been made can seem unstable, most of all where that element is among its competing phases. In our tests, the formation energies of CoSb, Co₂P, Zr₂Co, HfCo₂, FeGe, FeSi and Cr₃Si lay about 0.1 to 0.2 eV per atom above measured ones, but those of Pt's alloys with Cr or Fe (CrPt₃, FePt, FePt₃ and Fe₃Pt) lay about as far below."]}, "notes": ["r²SCAN puts the magnetic metals Cr, Fe and Co too low in energy beside many of their compounds, so one that has been made can seem unstable, most of all where that element is among its competing phases. In our tests, the formation energies of CoSb, Co₂P, Zr₂Co, HfCo₂, FeGe, FeSi and Cr₃Si lay about 0.1 to 0.2 eV per atom above measured ones, but those of Pt's alloys with Cr or Fe (CrPt₃, FePt, FePt₃ and Fe₃Pt) lay about as far below.", "In our tests, without D4, r²SCAN made most magnetic metals' net moments too large, a few by over half. A weak moment can be several times too large, and even a large one may not be real.", "The dispersion term of r²SCAN+D4 can change abruptly with an atom's number of neighbours. As we scaled measured crystals' cells, this put steps of up to 41 meV per atom in the energies of some with Cr. We didn't check this crystal or its elements' references for such a step. One could make its cell and energy wrong."], "caution": "Some of these results are doubtful; see the notes after them.", "values": {"volume_Å3_per_atom": 11.6, "density_g_per_cm3": 6.75, "formation_energy_eV_per_atom": -0.065, "band_gap_eV": 0.0, "magnetic_order": "ferrimagnetic", "net_spin_moment_μB_per_formula_unit": 0.49, "largest_atomic_spin_moment_μB": 1.98}, "structure": {"cell": {"a": 2.997, "c": 11.924}, "sites": [["Cr", "4f", "1/3", "2/3", 0.5865], ["Ge", "2c", "1/3", "2/3", 0.25], ["C", "2a", 0, 0, 0]], "relaxed_in": "r²SCAN+D4", "starting_structure": "a calculated one from the Materials Project", "before_relaxation": {"space_group": "P6_3/mmc", "cell": {"a": 2.982, "c": 12.217}, "sites": [["Cr", "4f", "1/3", "2/3", 0.5888], ["Ge", "2c", "1/3", "2/3", 0.25], ["C", "2a", 0, 0, 0]]}}, "notes_on_the_results": {"notes": ["Relaxed Cr₂GeC: space group P6_3/mmc, 8 atoms in the primitive cell, 11.60 Å³ per atom, 6.75 g/cm³", "Neighbours: Cr has 3 C at 2.01 Å, 3 Ge at 2.61 Å and 9 Cr (3 at 2.69 and 6 at 3.00 Å). Ge has 6 Cr at 2.61 Å and 6 Ge at 3.00 Å [distorted anticuboctahedron]. C has 6 Cr at 2.01 Å [CCr₆ octahedron, angles 84 to 96°].", "Formation energy: −0.065 eV per atom, from antiferromagnetic bcc Cr (space group Im-3m), Ge (space group Fd-3m) and graphite (space group P6_3/mmc).", "Magnetism: ferrimagnetic, with a net moment of 0.49 μB per formula unit (μ₀M = 0.124 T). Spins are opposed in all of the Cr–Cr pairs at 2.69 Å and in none at 3.00 Å. The moments within atomic spheres, whose radii are about 0.4 of each atom's shortest bond and so grow with it, are Cr 1.98 and −1.52; Ge ±0.09; C −0.04 μB.", "This is the lowest state found from 15 collinear starts. On the structure relaxed from parallel spins, rougher runs with fewer k-points give the states these energies in meV per Cr, by the share of Cr–Cr pairs that are opposed: this order (all at 2.63 Å and none at 3.88 Å), −77; 2/3 at 2.63 Å and none at 3.88 Å (1.4 μB on Cr), −41; all at 2.63 Å and all at 3.88 Å, −6.3; half at 2.63 Å and half at 3.88 Å, −5.4; parallel (1.2 μB on Cr), 0. With each relaxed and with the full k-points, this state lies 52 meV per Cr below parallel spins. The list leaves out further states, from −2.8 up.", "This order shifts atoms by up to 0.04 Å, which is averaged out in the structure above.", "Band gap (r²SCAN+D4): none, so it is a metal. The density of states at the Fermi level, averaged over about 0.1 eV, is 0.65 per eV per atom. Its spin polarisation is 34%, in favour of the majority spin."]}, "run_times": {"this_calculation": ["r²SCAN+D4 single point, 16 runs (8 atoms): from 5 s (432 k-points, light settings) to 41 s (1,445 k-points, spin-polarised) on 4 vCPUs, summing to 3.7 min.", "r²SCAN+D4 single point, 5 runs (16 atoms, 216 k-points, spin-polarised, light settings): 6 to 15 s each on 16 vCPUs, summing to 40 s.", "r²SCAN+D4 relaxation, 10 runs (spin-polarised): from 8 s (8 atoms, 676 k-points, 6 steps) to 35 s (16 atoms, 240 k-points, 9 steps) on 16 vCPUs, summing to 3.4 min.", "r²SCAN+D4 relaxation, with its SCF unconverged (8 atoms, 676 k-points, spin-polarised, 7 steps): 4.8 min on 16 vCPUs (Intel Xeon).", "r²SCAN+D4 relaxation (8 atoms, 676 k-points, spin-polarised, 6 steps): 3.0 min on 16 vCPUs (AMD EPYC).", "r²SCAN+D4 single point with band energies (8 atoms, 1,445 k-points, bands at 216 k-points, spin-polarised): 19 s on 16 vCPUs (Intel Xeon).", "Together these used 3.5 vCPU-hours."]}}